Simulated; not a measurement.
{"formula": "SnO", "space_group": "P4/nmm", "property": "dilute substitutional solute", "of": {"solute": "Ti", "on_the_site_of": "Sn"}, "method": {"name": "r²SCAN+rVV10 supercell, relaxed in a fixed cell and corrected for its strain", "program": "dft", "known_error": "In pure non-magnetic metals, plain r²SCAN missed 22 measured heats of solution by 0.13 eV on average and up to 0.5, 32 changes of volume by 0.6 Å³ and up to 3.8, with transition metals' the worst, and 18 bindings with a vacancy by 0.07 eV and up to 0.2, and all three heats at saturation were 0.3 to 0.7 eV too high; no compound was checked."}, "notes": ["One atom of Ti took the place of one of Sn in a supercell of 64 atoms that repeats every 10.7 Å, and the atoms were relaxed in the fixed cell.", "No site between the atoms was calculated. Each relaxation kept its starting symmetry, so a lower form with less would have been missed. Zero-point motion and the entropy of vibrations are left out.", "The values leave out spin–orbit coupling."], "caution": "Some of these results are doubtful; see the notes after them.", "values": {"replaces": "Sn", "heat_of_solution_from_its_element_eV": -1.69, "chemical_potential_of_the_replaced_atom_for_that_heat_from_its_element_eV": 0.0, "heat_of_solution_at_saturation_eV": 2.59, "change_of_volume_Å3_per_solute_atom": -7.3, "solute_moment_μB": 0.5, "strongest_binding_with_a_neighbouring_vacancy_eV": 1.07, "that_vacancy_is_of": "Sn"}, "structure": {"origin_choice": 2, "cell": {"a": 3.794, "c": 4.767}, "sites": [["Sn", "2c", 0.25, 0.25, 0.2403], ["O", "2a", 0.75, 0.25, 0]], "relaxed_in": "r²SCAN+rVV10", "starting_structure": "a measured one from the Crystallography Open Database"}, "ground_state": {"method": "r²SCAN+rVV10", "program": "dft", "energy_above_hull_meV_per_atom": 39, "magnetic_order": "none"}, "notes_on_the_results": {"notes": ["Its heat of solution on Sn is −1.69 eV, counted from ω-Ti (space group P6/mmm, lower in r²SCAN+rVV10 than its usual form), so dissolving it gives off heat. That is for the growth of the host that favours the solute most, with a chemical potential, counted from the element at 0 K, of 0.00 eV for Sn, in equilibrium with solid SnO₂ from the Materials Project. At saturation the heat on Sn is 2.59 eV, with chemical potentials, counted from the elements at 0 K, of −4.28 eV for Ti and 0.00 eV for Sn, in equilibrium with elemental Sn and solid TiO₂ from the Materials Project. The higher that is, the less dissolves there. The other elements' sites weren't calculated, and may be cheaper. The host lies 39 meV per atom above its competing phases, which set the chemical potentials. Its own atoms' are on average that much higher, and one element's may be several times that, which would shift the heats.", "Relaxing moves the nearest atoms: 4 O by 0.05 Å inwards on average. By the cell's stress and the host's bulk modulus, each atom of Ti would shrink the crystal by 7.3 Å³, or 42% of a mean atom's volume. For the fixed cell's strain, 0.01 eV has been taken off its energy there. The Ti has a moment of 0.47 μB. A real solute's may fluctuate or be screened, which this calculation can't show, and its size and heat depend on it. The cell has a net moment of 0.99 μB, along the solute's.", "Its binding energy with a vacancy of Sn at 3.53 Å is 1.07 eV, so they attract. There the Ti, which is on Sn, moves 0.46 Å towards the empty site. With other neighbours it is 0.79 eV for Sn at 3.79 Å, 0.56 eV for Sn at 3.65 Å and −0.59 eV for O at 2.22 Å. Each is counted from the solute and the vacancy in cells of their own, with every cell corrected for its strain. A lone vacancy takes 1.37 eV on O and 1.63 eV on Sn, in the growth for which the heat of solution is given.", "Only the neutral solute was calculated. The host's bands only touch or overlap slightly, so the real crystal may have a gap, and a charged solute may then cost less.", "The remaining notes are on the crystal's structure and ground state.", "Only estimates put some other structures of this formula higher, so one may still be lower. They rest partly on a stored DFT result in the DFT code's r²SCAN+rVV10, and partly on structures that a learned potential relaxed, and DFT didn't.", "The ground state's bands, in r²SCAN+rVV10, touch or overlap only slightly, and that functional can close a real gap."]}, "run_times": {"this_property": ["Choice of a supercell: 3 s on 16 vCPUs (AMD EPYC).", "r²SCAN+rVV10 single point, 3 runs (4 atoms, 576 k-points): 5 s each on 4 vCPUs, summing to 15 s.", "r²SCAN+rVV10 single point, 14 runs: from 34 s (63 atoms, 16 k-points, spin-polarised) to 2.6 min (63 atoms, 36 k-points, spin-polarised) on 16 vCPUs (AMD EPYC), summing to 20 min.", "r²SCAN+rVV10 relaxation in a fixed cell, 18 runs (16 k-points): from 28 s (64 atoms, 4 steps) to 2.8 min (63 atoms, spin-polarised, 7 steps) on 16 vCPUs, summing to 21 min.", "Together these used 11 vCPU-hours.", "Its runs, timed or not, include those on the perfect crystal, but not any shared ones behind its elements' energies and its competing phases."]}}